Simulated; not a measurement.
{"subject": "A step of wet etching: the Ge–O bond of Ge(OH)₃–OGe(OH)₃, attacked in water by water, with no further water molecules", "context": "The cluster is a free molecule that stands for one site of GeO₂, with no lattice to hold it. The etchant is met in rinses and every aqueous bath. Clusters and etchants are crossed systematically, so this needn't be a workable etch, and one step's rate isn't a film's etch rate.", "cluster_smiles": "[OH][Ge]([OH])([OH])[O:2][Ge:1]([OH])([OH])[OH]", "etchant_smiles": "[OH2:3]", "numbered_atoms": "1 is the centre, 2 leaves it, and 3 or an atom like it attacks. Protons on N, O, S and halogens are free to move, so the names are of the starting forms.", "total_charge": 0, "method": {"search": "A learned potential (OrbMol-v2), with a correction for the solvent that we fitted to DFT, searched at random for the complexes, intermediates and saddles, with protons passing directly or by way of the other molecules. It kept only paths on which the named etchant breaks the named bond, though a water may bind the centre too, and which leave the cluster's other bonds whole. So an attack by another of the molecules, on another bond or on a capping group may be faster. Most of that search ran on a quicker network that we taught to copy the potential, which then refined the lowest. All structures are closed shells, so no path by way of radicals, or of the solid's own electrons and holes, was searched.", "structures_and_vibrations": "B3LYP-D4 in PySCF, in a C-PCM continuum of water with SMD's radii (but at least 2 Å for metals), then converged the lowest candidates, followed each saddle downhill to both its ends by relaxations in short steps, and gave the vibrations, by differences of its forces. Its basis is def2-SVP on H to F, and def2-TZVP on heavier atoms without the main groups' f functions, with diffuse functions on N, chalcogens and halogens. Every structure, vibration and energy here is from DFT or beyond. ", "energies": "Final energies are single points by PySCF, in the def2-TZVPD basis with density fitting, in SMD's continuum of water at 25 °C, with SMD18's radii for Br and I and at least 2 Å for each metal. Elements past Kr have def2's scalar-relativistic core potentials, and there is no other relativity, no spin–orbit coupling and no counterpoise correction. The second continuum is C-PCM, with 1.2 times the van der Waals radii (1.32 Å for H, and at least 2.4 Å for metals) and no surface tensions. The values in a vacuum are on the same structures. There most ions with two or more negative charges don't bind their last electrons, which only the basis holds in. CCSD(T) is a composite estimate of its basis limit in a vacuum, with ωB97M-V's solvation energy added: Hartree–Fock in quadruple zeta, MP2's correlation extrapolated from triple and quadruple zeta (both by PySCF), and Psi4's DLPNO-CCSD(T) less its local MP2 in triple zeta, with its normal cut-offs, but for a tight one on pairs and looser ones on triples. The bases are jun-cc-pV(n+d)Z for H, B to F and Al to Cl, cc-pwCVnZ for the d block, and aug-cc-pwCVnZ less its highest diffuse shell for the heavier p block, with core potentials from Cu on. The d block's outer cores and the heavier p block's d shells are correlated, and other cores are frozen. On 14 small reactions of ours, the local approximation was 0.014 eV (0.6% of their mean size) from canonical CCSD(T) on average, and at most 0.04 eV (3%), and bound every complex a little too weakly.", "charges_and_bond_orders": "Charges, Wiberg's bond orders (both in intrinsic atomic orbitals) and frontier levels are ωB97M-V's in SMD. Atoms are numbered by their lines in that point's own structure, and angles are in degrees.", "free_energies": "A free energy adds to each method's energy the zero-point and thermal terms of a rigid rotor and harmonic oscillator, with Grimme's free-rotor entropy for soft modes, at 1 mol/L. Each state is the lowest arrangement that was found for it, with no symmetry number or entropy of conformers, so values are for one bond. Changes of conformer and of hydrogen bonds, the moves of protons away from an intermediate's centre or within the reactants' and products' complexes, and a metal's uptake of water are all taken to be fast.", "barriers_and_rates": "The barrier is the largest rise in free energy along the path, from the separate reactants, their complex, or any intermediate that is reached before that rise's top. B3LYP-D4, with estimated thermal terms, judges which minima off the path are so reached. But where such a minimum seemed deep enough to raise the barrier, and its way in lay within about 30 kJ/mol of that top, ωB97M-V at 25 °C settles it for all methods. Every method's barrier is along the path that is lowest by ωB97M-V, which needn't be its own lowest. Rates are Eyring's, with no tunnelling or recrossing. The continuum is that of pure water at 25 °C at every temperature, which is a rough stand-in for a hot or concentrated bath, and its own entropy is counted in the energy. Bringing molecules together costs a gas's entropy here, so a barrier from the separate reactants probably grows too fast with temperature, by roughly 15 kJ/mol in 100 K, and these rates give no reliable activation energy."}, "known_errors": "These calculations missed their check against measurements, in every method. On 31 measured rates of molecules in water, ωB97M-V's barriers are 13 kJ/mol (17%) off on average, which is over a hundredfold in rate. It orders 49 of 53 clearly different pairs of molecules' rates rightly, but its differences are about as far off as the measured ones are large. Against 19 etch rates of Si, Ge and their compounds, each taken as one site's barrier, it's 27 kJ/mol (30%) off, and orders only 16 of 21 clear pairs rightly, so it doesn't predict selectivities. Its 22 activation energies are 30 kJ/mol (51%) too low on average. No molecule tested an oxidation, fluoride's attack on Si, or any bond of Si or Ge but Si–O, and nothing tested HfO₂, ZrO₂, a low-k film or any III–V compound but AlN. In our own tests, three new searches in place of the one, with an earlier and less thorough way of following them up, moved 102 barriers by 4 kJ/mol (6%) on average, 13 of them by over 10, and by at most 26. Converging and vibrating the structures again in a triple-zeta basis on every atom moved 21 smaller cases' barriers by 1.2 kJ/mol (1.4%) on average, and by at most 4. The forces leave out the grid's response. Adding it, on a finer grid, moved 34 structures' free energies by 0.3 kJ/mol on average (0.4% of a typical barrier), and by at most 3.", "separate_reactants": {"about": "The zero of every level is the cluster alone at 1 mol/L, and the etchant together with its waters at 55.3 mol/L, each in the continuum.", "cluster": {"centre": "Ge6", "centre's_charge": 1.8, "centre's_neighbours": [{"atoms": "Ge6–O5", "group": "O(Ge), which leaves", "length_ang": 1.78, "bond_order": 0.73, "charge": -0.94, "hydrogen_bonds_accepted": 0}, {"atoms": "Ge6–O7", "group": "OH", "length_ang": 1.769, "bond_order": 0.79, "charge": -0.87, "hydrogen_bonds_accepted": 0, "angle_from_the_leaving_atom": 110}, {"atoms": "Ge6–O8", "group": "OH", "length_ang": 1.774, "bond_order": 0.78, "charge": -0.88, "hydrogen_bonds_accepted": 0, "angle_from_the_leaving_atom": 110}, {"atoms": "Ge6–O9", "group": "OH", "length_ang": 1.768, "bond_order": 0.79, "charge": -0.87, "hydrogen_bonds_accepted": 0, "angle_from_the_leaving_atom": 111}], "highest_filled_eV": -11.494, "lowest_empty_eV": 0.254}, "etchant_with_its_waters": {"molecules": "H₂O", "highest_filled_eV": -11.678}}, "mechanism": "direct: no adduct of the new group was found to lie on the path", "lowest_path_found": [{"point": "the reactants' complex", "molecules": "Ge₂H₆O₇ + H₂O", "free_energy_at_25_C_kJ_per_mol": {"ωB97M-V": 6.8, "PBE0-D3(BJ)": 3.6, "r²SCAN-D4": 2.5, "LC-ωPBE-D3(BJ)": 9.3, "ωB97M-V in C-PCM": 4.1}, "energy_without_thermal_terms_by_ωB97M-V_kJ_per_mol": -31.0, "centre": "Ge6", "centre's_charge": 1.79, "centre's_neighbours": [{"atoms": "Ge6–O5", "group": "O(Ge), which leaves", "length_ang": 1.775, "bond_order": 0.74, "charge": -0.94, "hydrogen_bonds_accepted": 0}, {"atoms": "Ge6–O7", "group": "OH", "length_ang": 1.767, "bond_order": 0.8, "charge": -0.86, "hydrogen_bonds_accepted": 0, "angle_from_the_leaving_atom": 111}, {"atoms": "Ge6–O8", "group": "OH", "length_ang": 1.76, "bond_order": 0.81, "charge": -0.88, "hydrogen_bonds_accepted": 0, "angle_from_the_leaving_atom": 113}, {"atoms": "Ge6–O9", "group": "OH", "length_ang": 1.789, "bond_order": 0.73, "charge": -0.86, "hydrogen_bonds_accepted": 1, "angle_from_the_leaving_atom": 102}]}, {"point": "saddle 1", "what": "Between the two ends of its descents, Ge6–O10 forms, Ge6–O5 breaks and H18 moves from O10 to O5.", "unstable_mode_per_cm": "676i", "that_mode_mostly_changes": ["O5–H18", "O10–H18"], "free_energy_at_25_C_kJ_per_mol": {"ωB97M-V": 104.6, "PBE0-D3(BJ)": 100.2, "r²SCAN-D4": 91.4, "LC-ωPBE-D3(BJ)": 108.0, "ωB97M-V in C-PCM": 102.4}, "energy_without_thermal_terms_by_ωB97M-V_kJ_per_mol": 73.0, "centre": "Ge6", "centre's_charge": 1.76, "centre's_neighbours": [{"atoms": "Ge6–O5", "group": "O(Ge), which leaves", "length_ang": 2.287, "bond_order": 0.25, "charge": -0.96, "hydrogen_bonds_accepted": 1}, {"atoms": "Ge6–O7", "group": "OH", "length_ang": 1.773, "bond_order": 0.79, "charge": -0.85, "hydrogen_bonds_accepted": 0, "angle_from_the_leaving_atom": 83}, {"atoms": "Ge6–O8", "group": "OH", "length_ang": 1.762, "bond_order": 0.82, "charge": -0.87, "hydrogen_bonds_accepted": 0, "angle_from_the_leaving_atom": 93}, {"atoms": "Ge6–O9", "group": "OH", "length_ang": 1.79, "bond_order": 0.74, "charge": -0.88, "hydrogen_bonds_accepted": 0, "angle_from_the_leaving_atom": 162}, {"atoms": "Ge6–O10", "group": "OH₂", "length_ang": 1.91, "bond_order": 0.51, "charge": -0.71, "hydrogen_bonds_accepted": 0, "angle_from_the_leaving_atom": 66}], "other_changing_bonds": [{"atoms": "O5–H18", "length_ang": 1.347, "bond_order": 0.29}, {"atoms": "O10–H18", "length_ang": 1.111, "bond_order": 0.51}]}, {"point": "the products' complex", "molecules": "2 GeH₄O₄", "free_energy_at_25_C_kJ_per_mol": {"ωB97M-V": 14.9, "PBE0-D3(BJ)": 11.0, "r²SCAN-D4": 9.8, "LC-ωPBE-D3(BJ)": 17.5, "ωB97M-V in C-PCM": 21.2}, "energy_without_thermal_terms_by_ωB97M-V_kJ_per_mol": -27.0, "centre": "Ge6", "centre's_charge": 1.79, "centre's_neighbours": [{"atoms": "Ge6–O5", "group": "OH(Ge), which leaves", "length_ang": 3.731, "bond_order": 0, "charge": -0.85, "hydrogen_bonds_accepted": 1}, {"atoms": "Ge6–O7", "group": "OH", "length_ang": 1.767, "bond_order": 0.81, "charge": -0.85, "hydrogen_bonds_accepted": 0}, {"atoms": "Ge6–O8", "group": "OH", "length_ang": 1.786, "bond_order": 0.74, "charge": -0.84, "hydrogen_bonds_accepted": 1}, {"atoms": "Ge6–O9", "group": "OH", "length_ang": 1.764, "bond_order": 0.8, "charge": -0.88, "hydrogen_bonds_accepted": 0}, {"atoms": "Ge6–O10", "group": "OH", "length_ang": 1.785, "bond_order": 0.74, "charge": -0.84, "hydrogen_bonds_accepted": 1}]}], "barrier": {"at_25_C_kJ_per_mol": {"ωB97M-V": 104.6, "PBE0-D3(BJ)": 100.2, "r²SCAN-D4": 91.4, "LC-ωPBE-D3(BJ)": 108.0, "ωB97M-V in C-PCM": 102.4}, "range_over_the_methods_kJ_per_mol": 16.6, "that_range_as_percent_of_ωB97M-V's_barrier": 16, "by_ωB97M-V_it_runs": "from the separate reactants to saddle 1", "its_parts_by_ωB97M-V_kJ_per_mol": {"energy_in_a_vacuum": 52.0, "the_continuum": 21.0, "zero_point_energy": 3.0, "thermal_enthalpy": -4.5, "minus_T_times_entropy": 33.1}, "the_same_rise_by_the_structures'_B3LYP-D4_kJ_per_mol": 102.6}, "rates": [{"celsius": 25, "barrier_by_ωB97M-V_kJ_per_mol": 104.6, "log10_of_the_rate_per_second_in_pure_water": {"ωB97M-V": -5.5, "PBE0-D3(BJ)": -4.8, "r²SCAN-D4": -3.2, "LC-ωPBE-D3(BJ)": -6.1, "ωB97M-V in C-PCM": -5.1}}, {"celsius": 80, "barrier_by_ωB97M-V_kJ_per_mol": 110.8, "log10_of_the_rate_per_second_in_pure_water": {"ωB97M-V": -3.5, "PBE0-D3(BJ)": -2.9, "r²SCAN-D4": -1.6, "LC-ωPBE-D3(BJ)": -4.0, "ωB97M-V in C-PCM": -3.2}}, {"celsius": 160, "barrier_by_ωB97M-V_kJ_per_mol": 119.9, "log10_of_the_rate_per_second_in_pure_water": {"ωB97M-V": -1.5, "PBE0-D3(BJ)": -1.0, "r²SCAN-D4": 0.1, "LC-ωPBE-D3(BJ)": -1.9, "ωB97M-V in C-PCM": -1.2}}], "another_path": {"mechanism": "associative: the centre takes a new group, and the bond breaks afterwards", "points": ["the reactants' complex", {"point": "saddle 2", "what": "Between the two ends of its descents, Ge6–O10 forms.", "unstable_mode_per_cm": "54i", "that_mode_mostly_changes": ["Ge6–O10"], "free_energy_at_25_C_kJ_per_mol": {"ωB97M-V": 19.9, "PBE0-D3(BJ)": 23.0, "r²SCAN-D4": 19.0, "LC-ωPBE-D3(BJ)": 24.8, "ωB97M-V in C-PCM": 13.1}, "energy_without_thermal_terms_by_ωB97M-V_kJ_per_mol": -10.0, "note": "By ωB97M-V, with the thermal terms, it lies under a neighbouring minimum, and so is no barrier from that side.", "centre": "Ge6", "centre's_charge": 1.78, "centre's_neighbours": [{"atoms": "Ge6–O5", "group": "O(Ge), which leaves", "length_ang": 1.785, "bond_order": 0.72, "charge": -0.94, "hydrogen_bonds_accepted": 0}, {"atoms": "Ge6–O7", "group": "OH", "length_ang": 1.775, "bond_order": 0.77, "charge": -0.87, "hydrogen_bonds_accepted": 0, "angle_from_the_leaving_atom": 107}, {"atoms": "Ge6–O8", "group": "OH", "length_ang": 1.781, "bond_order": 0.75, "charge": -0.85, "hydrogen_bonds_accepted": 1, "angle_from_the_leaving_atom": 102}, {"atoms": "Ge6–O9", "group": "OH", "length_ang": 1.775, "bond_order": 0.77, "charge": -0.87, "hydrogen_bonds_accepted": 0, "angle_from_the_leaving_atom": 107}, {"atoms": "Ge6–O10", "group": "OH₂", "length_ang": 2.746, "bond_order": 0.09, "charge": -0.76, "hydrogen_bonds_accepted": 0, "angle_from_the_leaving_atom": 174}]}, {"point": "intermediate 1", "what": "an adduct", "molecules": "Ge₂H₈O₈", "free_energy_at_25_C_kJ_per_mol": {"ωB97M-V": 22.2, "PBE0-D3(BJ)": 26.4, "r²SCAN-D4": 19.2, "LC-ωPBE-D3(BJ)": 28.0, "ωB97M-V in C-PCM": 17.9}, "energy_without_thermal_terms_by_ωB97M-V_kJ_per_mol": -15.8, "centre": "Ge6", "centre's_charge": 1.75, "centre's_neighbours": [{"atoms": "Ge6–O5", "group": "O(Ge), which leaves", "length_ang": 1.822, "bond_order": 0.66, "charge": -0.95, "hydrogen_bonds_accepted": 0}, {"atoms": "Ge6–O7", "group": "OH", "length_ang": 1.794, "bond_order": 0.72, "charge": -0.85, "hydrogen_bonds_accepted": 1, "angle_from_the_leaving_atom": 97}, {"atoms": "Ge6–O8", "group": "OH", "length_ang": 1.788, "bond_order": 0.75, "charge": -0.87, "hydrogen_bonds_accepted": 0, "angle_from_the_leaving_atom": 101}, {"atoms": "Ge6–O9", "group": "OH", "length_ang": 1.786, "bond_order": 0.76, "charge": -0.87, "hydrogen_bonds_accepted": 0, "angle_from_the_leaving_atom": 98}, {"atoms": "Ge6–O10", "group": "OH₂", "length_ang": 2.241, "bond_order": 0.25, "charge": -0.7, "hydrogen_bonds_accepted": 0, "angle_from_the_leaving_atom": 180}]}, {"point": "saddle 3", "what": "Between the two ends of its descents, Ge6–O5 breaks and H18 moves from O10 to O1.", "unstable_mode_per_cm": "89i", "that_mode_mostly_changes": ["O5–Ge6"], "free_energy_at_25_C_kJ_per_mol": {"ωB97M-V": 106.9, "PBE0-D3(BJ)": 104.5, "r²SCAN-D4": 96.9, "LC-ωPBE-D3(BJ)": 112.5, "ωB97M-V in C-PCM": 108.5}, "energy_without_thermal_terms_by_ωB97M-V_kJ_per_mol": 69.3, "centre": "Ge6", "centre's_charge": 1.77, "centre's_neighbours": [{"atoms": "Ge6–O5", "group": "O(Ge), which leaves", "length_ang": 2.573, "bond_order": 0.14, "charge": -1.02, "hydrogen_bonds_accepted": 0}, {"atoms": "Ge6–O7", "group": "OH", "length_ang": 1.786, "bond_order": 0.76, "charge": -0.88, "hydrogen_bonds_accepted": 0, "angle_from_the_leaving_atom": 171}, {"atoms": "Ge6–O8", "group": "OH", "length_ang": 1.771, "bond_order": 0.79, "charge": -0.87, "hydrogen_bonds_accepted": 0, "angle_from_the_leaving_atom": 74}, {"atoms": "Ge6–O9", "group": "OH", "length_ang": 1.777, "bond_order": 0.77, "charge": -0.88, "hydrogen_bonds_accepted": 0, "angle_from_the_leaving_atom": 73}, {"atoms": "Ge6–O10", "group": "OH", "length_ang": 1.816, "bond_order": 0.66, "charge": -0.81, "hydrogen_bonds_accepted": 1, "angle_from_the_leaving_atom": 84}], "other_changing_bonds": [{"atoms": "O1–H18", "length_ang": 1.043, "bond_order": 0.61}, {"atoms": "O10–H18", "length_ang": 1.473, "bond_order": 0.21}]}, "the products' complex"], "barrier_at_25_C_kJ_per_mol": {"ωB97M-V": 106.9, "PBE0-D3(BJ)": 104.5, "r²SCAN-D4": 96.9, "LC-ωPBE-D3(BJ)": 112.5, "ωB97M-V in C-PCM": 108.5}}, "net_reaction": {"about": "That bond's reaction with the neutral reagent, between separate molecules in the continuum with no explicit water, each at 1 mol/L but for water, which is pure. Against eight measured equilibria, ωB97M-V's net reactions are 28 kJ/mol (109%) too favourable for the four in which HF replaces a borate's OH, and 6 (47%) off on average for the rest.", "smiles": "O + [OH][Ge]([OH])([OH])[O][Ge]([OH])([OH])[OH] >> [OH][Ge]([OH])([OH])[OH] + [OH][Ge]([OH])([OH])[OH]", "free_energy_at_25_C_kJ_per_mol": {"ωB97M-V": -7.4, "PBE0-D3(BJ)": -7.2, "r²SCAN-D4": -7.9, "LC-ωPBE-D3(BJ)": -6.9, "CCSD(T)": -6.5, "ωB97M-V in C-PCM": -3.5}, "energy_without_thermal_terms_by_ωB97M-V_kJ_per_mol": 12.1}, "other_saddles_or_held_points": {"about": "These are the structures' own B3LYP-D4 energies, with no thermal terms, above the reactants' complex. None is on the paths above.", "list": [{"between": ["the reactants' complex", "an adduct"], "is_a_saddle": true, "energy_kJ_per_mol": 117.4, "changing_bonds_ang": ["Ge–O 3.06"]}, {"between": ["the products' complex", "an adduct"], "is_a_saddle": true, "energy_kJ_per_mol": 121.9, "changing_bonds_ang": ["O–H 1.19", "O–Ge 2.17", "O–H 1.25"]}]}, "starts_in_the_search": 11006, "series": ["Ge–OGe(OH)₃, with OH or F on the centre, in which what changes is the number of F groups on the centre", "Ge(OH)₃ bound to a bridge or a halogen, in which what changes is the group that leaves", "M(OH)₃–OM(OH)₃, in which what changes is the element M", "Ge(OH)₃–OGe(OH)₃ with each etchant"], "structures_ang": {"the separate cluster": ["O -1.713 0.677 0.645", "Ge -0.489 -0.357 1.429", "O 0.066 0.239 2.997", "O -1.063 -1.975 1.843", "O 0.837 -0.387 0.258", "Ge 0.955 0.186 -1.424", "O 2.352 1.255 -1.607", "O -0.570 0.955 -1.904", "O 1.410 -1.136 -2.508", "H -2.595 0.633 1.051", "H 0.411 1.146 2.950", "H -1.401 -2.460 1.071", "H 2.268 2.072 -1.087", "H -1.192 0.974 -1.143", "H 0.725 -1.821 -2.571"], "the reactants' complex": ["O -2.143 0.446 -1.155", "Ge -0.880 -0.763 -1.382", "O -1.040 -2.167 -0.301", "O -1.088 -1.244 -3.069", "O 0.733 -0.040 -1.128", "Ge 1.624 0.137 0.397", "O 3.352 0.342 0.091", "O 1.178 1.593 1.280", "O 1.223 -1.381 1.254", "O -1.551 1.904 1.119", "H -1.984 0.981 -0.337", "H -0.355 -2.120 0.401", "H -0.574 -2.035 -3.300", "H 3.762 -0.446 -0.303", "H 0.197 1.733 1.269", "H 1.377 -1.343 2.213", "H -1.819 2.835 1.050", "H -2.013 1.568 1.904"], "saddle 1": ["O -2.143 0.102 -2.497", "Ge -1.022 -0.727 -1.395", "O -0.460 -2.180 -2.261", "O -2.005 -1.164 0.040", "O 0.276 0.255 -0.781", "Ge 1.043 0.529 1.356", "O 2.509 -0.214 0.694", "O -0.305 -0.378 2.039", "O 1.822 1.228 2.808", "O 0.399 2.134 0.544", "H -1.731 0.330 -3.347", "H 0.271 -2.621 -1.797", "H -2.454 -2.022 -0.029", "H 2.318 -0.534 -0.204", "H -0.947 -0.730 1.375", "H 1.178 1.618 3.420", "H 1.058 2.840 0.404", "H 0.193 1.535 -0.369"], "the products' complex": ["O 2.085 0.350 -0.934", "Ge 0.616 0.696 -1.858", "O 1.225 1.221 -3.431", "O -0.396 1.949 -1.129", "O -0.438 -0.755 -1.952", "Ge -0.564 -0.598 1.774", "O -1.147 -1.254 3.308", "O -0.950 1.125 1.510", "O -1.303 -1.653 0.569", "O 1.213 -0.514 1.619", "H 1.858 0.045 -0.024", "H 0.521 1.363 -4.085", "H -0.626 1.721 -0.197", "H -0.813 -0.765 4.079", "H -1.885 1.329 1.684", "H -1.039 -1.383 -0.344", "H 1.641 -1.369 1.794", "H 0.003 -1.507 -2.383"], "saddle 2": ["O -2.459 0.612 -2.583", "Ge -0.985 1.212 -1.804", "O -1.182 2.954 -2.049", "O 0.490 0.598 -2.579", "O -0.973 0.819 -0.075", "Ge 0.065 -0.258 0.899", "O -0.948 -1.614 1.436", "O 1.345 -0.701 -0.258", "O 0.607 0.691 2.297", "O 1.809 -1.966 2.156", "H -2.529 -0.356 -2.547", "H -0.422 3.466 -1.727", "H 1.009 0.068 -1.934", "H -1.840 -1.542 1.057", "H 1.974 -1.316 0.160", "H 0.517 1.644 2.123", "H 1.344 -2.755 2.475", "H 2.179 -1.557 2.954"], "intermediate 1": ["O -0.803 2.356 2.735", "Ge -1.145 0.983 1.664", "O -0.822 -0.573 2.464", "O -2.884 1.228 1.398", "O -0.211 1.103 0.176", "Ge 0.552 -0.175 -0.875", "O 0.831 -1.392 0.414", "O -0.771 -0.473 -2.040", "O 1.958 0.771 -1.438", "O 1.487 -1.750 -2.167", "H 0.129 2.391 3.004", "H -0.217 -1.092 1.885", "H -3.269 0.541 0.830", "H 1.073 -2.264 0.063", "H -1.522 0.104 -1.824", "H 1.951 1.642 -1.007", "H 1.204 -1.692 -3.095", "H 2.458 -1.710 -2.188"], "saddle 3": ["O 1.874 0.481 0.509", "Ge 0.954 1.515 -0.829", "O 1.321 3.182 -0.352", "O 1.984 1.350 -2.264", "O -0.620 0.889 -0.772", "Ge -1.426 -1.245 0.418", "O -2.230 -2.691 1.090", "O -1.713 -1.500 -1.310", "O -2.177 0.126 1.265", "O 0.328 -1.462 0.833", "H 2.801 0.242 0.323", "H 0.766 3.480 0.388", "H 1.820 0.515 -2.734", "H -2.310 -2.658 2.056", "H -1.353 -0.700 -1.743", "H -1.799 0.917 0.827", "H 0.461 -2.062 1.587", "H 1.318 -0.379 0.707"]}, "run_times": ["search by a learned potential (OrbMol-v2) plus a model of solvation, 2 runs (15 to 18 atoms): 130 to 1,366 s each on 16 vCPUs (AMD EPYC).", "convergence of saddles, with the descents to their ends, by B3LYP-D4 in C-PCM water, in PySCF, 5 runs (18 atoms): 312 to 840 s each on 8 vCPUs (AMD EPYC).", "relaxation of the lowest candidates by B3LYP-D4 in C-PCM water, in PySCF, 4 runs (15 to 18 atoms): 278 to 428 s each on 8 vCPUs (AMD EPYC, Intel Xeon).", "vibrations by B3LYP-D4 in C-PCM water, in PySCF, 7 runs (15 to 18 atoms): 256 to 497 s each on 16 vCPUs (AMD EPYC, Intel Xeon).", "def2-TZVPD single points in PySCF, in four functionals in SMD water, and in ωB97M-V also in C-PCM and a vacuum, 12 runs (3 to 18 atoms): 18 to 618 s each on 4 vCPUs (AMD EPYC, Intel Xeon).", "search by a learned potential (OrbMol-v2) plus a model of solvation, 2 runs (3 to 9 atoms): 10 to 198 s each on 4 vCPUs (AMD EPYC, Intel Xeon).", "relaxation of the lowest candidates by B3LYP-D4 in C-PCM water, in PySCF, 2 runs (3 to 9 atoms): 17 to 86 s each on 4 vCPUs (AMD EPYC, Intel Xeon).", "vibrations by B3LYP-D4 in C-PCM water, in PySCF, 2 runs (3 to 9 atoms): 7 to 126 s each on 4 vCPUs (AMD EPYC)."]}